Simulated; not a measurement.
{"formula": "U2Os3Si5", "space_group": "C2/c", "property": "magnetic ground state among collinear orders", "method": {"name": "r²SCAN", "program": "dft", "known_error": "On compounds of Ce, Yb and the actinides in our tests, it told rightly whether a magnet has a net moment or is an antiferromagnet in 29 of 41, and gave moments to 30 of 43 that have no magnetic order."}, "notes": ["The moments are spins alone, and a site's is that within a sphere whose radius is about 0.4 of its atom's shortest bond.", "The values with spin–orbit coupling rest on a further run, with no atom moved and the spins started along c. All the others leave it out.", "A partly filled 5f shell has several states in r²SCAN, and a calculation can end in one that is up to 0.1 eV per atom above the lowest, with another gap and another ranking of the magnetic orders. In our tests, r²SCAN's volumes for metals with moments on uranium ran from 4% too small to 7% too large.", "The moments on uranium are the spins alone, without the orbital moment, which opposes the spin and is usually as large or larger. The real moments on uranium, and their order, may be quite different, and in many such metals they vanish.", "The fillings of the 5f orbitals in these states weren't compared, so some of the difference between them may not be a coupling of the spins.", "DFT can miss strong correlation in the 5f bands of uranium, so the real states at the Fermi level may be quite different.", "r²SCAN can give a metal moments that are too large, or that the real one lacks, and can choose the wrong order."], "caution": "Some of these results are doubtful; see the notes after them.", "structure": {"cell": {"a": 11.176, "b": 11.763, "c": 5.821, "beta": 119.66}, "sites": [["U", "8f", 0.233, 0.1358, 0.2383], ["Os", "4e", 0, 0.5016, 0.25], ["Os", "8f", 0.101, 0.1437, 0.6388], ["Si", "4e", 0, 0.0154, 0.25], ["Si", "4e", 0, 0.2736, 0.25], ["Si", "4e", 0, 0.7058, 0.25], ["Si", "8f", 0.1618, 0.4004, 0.1664]], "relaxed_in": "r²SCAN", "starting_structure": "a calculated one from the Materials Project"}, "values": {"magnetic_order": "antiferromagnetic", "kind_of_order_is_decided_in_this_method": true, "net_moment_μB_per_formula_unit": 0.0, "site_moments_μB": {"U": [2.06, -2.06]}, "with_spin_orbit": {"sizes_of_spin_moments_μB": {"U": 1.86}}, "without_it_on_the_same_k_points": {"sizes_of_spin_moments_μB": {"U": 2.06}}, "list_of_orders": [{"order": "the ground state's order (spins opposed in all of the U–U pairs at 3.93 Å, none at 4.30 Å and all at 5.29 Å)", "energy_meV_per_magnetic_atom": -24}, {"order": "spins opposed in none of the U–U pairs at 3.93 Å, all at 4.30 Å and none at 5.29 Å", "energy_meV_per_magnetic_atom": -18.9}, {"order": "spins opposed in all of the U–U pairs at 3.93 Å, all at 4.30 Å and all at 5.29 Å", "energy_meV_per_magnetic_atom": -18.0}, {"order": "spins opposed in none of the U–U pairs at 3.93 Å, all at 4.30 Å and all at 5.29 Å", "energy_meV_per_magnetic_atom": -16.3}, {"order": "parallel spins", "energy_meV_per_magnetic_atom": 0}]}, "ground_state": {"method": "r²SCAN", "program": "dft", "energy_above_hull_meV_per_atom": 0}, "notes_on_the_results": {"notes": ["By their coarse meshes of k-points, the list's energies can be several meV off.", "Spins are opposed in all of the U–U pairs at 3.94 Å and in all at 4.01 Å. The spins form (110) layers 1.5 to 2.0 Å apart, two up and two down.", "This is the lowest state found from 11 collinear starts. The list's distances and energies, per U, are from rougher runs with fewer k-points, on the structure relaxed from parallel spins. With the two compared states relaxed and with the full k-points, this state lies 24 meV per U below parallel spins. The list leaves out further states, from −15.0 up.", "Spin–orbit coupling takes the ground state's density of states at the Fermi level from 0.49 to 0.77 per eV per atom. So large a change may come from a sharp peak, and is then unreliable."]}}